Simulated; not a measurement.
{"formula": "Sc6CrBi2", "space_group": "P-62m", "property": "electric field gradients and quadrupole couplings", "method": {"name": "r²SCAN", "program": "dft", "known_error": "In our tests on 74 crystals, none a known magnet or with a U, 83 quadrupole couplings lay typically 10% from the measured ones, but small ones can be far off, and in four salts with nearly degenerate d orbitals Fe's Mössbauer splittings were mostly 1.6 to 3 times too large."}, "notes": ["The gradients are for atoms at rest. Vzz is the tensor's principal value of largest size. A coupling is the size of eQVzz/h, for the isotope's tabulated quadrupole moment Q (Stone, IAEA, INDC(NDS)-0833, 2021, and for Bi arXiv:2503.19488). A site's number counts its element's sites in the structure's order. The gradients are calculated with harder PAW data than usual, which can change the gradients at elements other than Bi by about a tenth.", "Spin–orbit coupling is left out, which can move the gradients at and beside Bi. In our tests it moved some heavy elements' by next to nothing, and Bi's in Bi₂Se₃ by over half.", "The gradients are those of the magnetic state, whose order, uneven filling of the orbitals or slight distortion can give a site a gradient or an asymmetry that the structure's symmetry forbids. Where it makes a site's atoms differ, the largest is given. An NQR line leaves out the hyperfine field of that order, which would split it.", "The remaining notes are on the crystal's structure and ground state.", "r²SCAN can give a metal moments that are too large, or that the real one lacks, and can choose the wrong order."], "caution": "Some of these results are doubtful; see the notes after them.", "structure": {"cell": {"a": 7.724, "c": 4.158}, "sites": [["Sc", "3f", 0.3955, 0, 0], ["Sc", "3g", 0.7656, 0, 0.5], ["Cr", "1a", 0, 0, 0], ["Bi", "2d", "1/3", "2/3", 0.5]], "relaxed_in": "r²SCAN", "starting_structure": "a calculated one from the Alexandria database"}, "values": {"sites": {"Sc1": {"Vzz_1e21_V_per_m2": -3.14, "asymmetry": 0.39, "isotope": "45Sc", "quadrupole_coupling_size_MHz": 16.7, "highest_NQR_line_MHz": 3.53}, "Sc2": {"Vzz_1e21_V_per_m2": 0.88, "asymmetry": 0.6, "isotope": "45Sc", "quadrupole_coupling_size_MHz": 4.71, "highest_NQR_line_MHz": 0.971}, "Cr": {"Vzz_1e21_V_per_m2": 3.41, "asymmetry": 0.0, "isotope": "53Cr", "quadrupole_coupling_size_MHz": 12.4, "highest_NQR_line_MHz": 6.18}, "Bi": {"Vzz_1e21_V_per_m2": 3.88, "asymmetry": 0.0, "Vzz_axis": "along c", "isotope": "209Bi", "quadrupole_coupling_size_MHz": 39.6, "highest_NQR_line_MHz": 6.59}}}, "ground_state": {"method": "r²SCAN", "program": "dft", "energy_above_hull_meV_per_atom": 0, "magnetic_order": "ferrimagnetic"}, "notes_on_the_results": {"notes": ["By Löwdin's projections, Bi's p orbital along the axis of Vzz holds 1.38 electrons, and the two across it 1.39 each on average. These counts move charge from anions to cations, so they compare only between sites with like neighbours, and to about 0.03 electron. In our tests an imbalance of under 0.2 electron followed the gradient poorly.", "At Sc1, Sc2 and Cr, a coarser mesh of k-points may change the gradient by up to a quarter, or by 0.04 × 10²¹ V/m² where it is small."]}, "run_times": {"this_property": ["r²SCAN single point with electric field gradients, 2 runs (9 atoms, spin-polarised, 800 eV cutoff): 99 s (1,215 k-points) and 3.1 min (2,420 k-points) on 16 vCPUs (AMD EPYC).", "r²SCAN single point (9 atoms, 588 k-points, spin-polarised): 99 s on 4 vCPUs (AMD EPYC).", "Together these used 83 vCPU-minutes."]}}